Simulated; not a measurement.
{"material": "Ag(111) on TiO₂(110) (rutile structure)", "family": "metal films on oxides and halides", "design": {"metal": "Ag(111)", "substrate": "TiO2(110)"}, "interface": "Ag(111) on TiO₂(110) (rutile structure)", "metal_structure": "fcc", "model": "A clean film on a clean face, at 0 K. It is strained to a common cell with at least six of its atoms to a layer, and never to a smaller one or a multiple of that, even where the two lattices match, so it usually meets the face at many different sites. The work of adhesion is the work to part them, or twice the metal's surface energy if that is less. The contact angle follows from it by the Young–Dupré equation.", "method": "r²SCAN+rVV10 with PAW, in the DFT code. The film was then moved to slabs of six and of seven layers, relaxed beforehand in the face's smallest cell. The work to part is the mean on those two, and the DFT structure and the distances are on seven layers. The ceramic's surface energy is the mean for slabs of six and of seven layers, which give 0.87 and 0.96 J/m², by r²SCAN+rVV10, with its own PAW datasets and a smooth cutoff centred on 540 eV. Those two had every atom free, 0.05 eV of smearing and a dipole correction. Each material's crystal, the ceramic's surface energy, the metal's and an insulator's band edges were calculated once beforehand, and aren't among this design's timed runs. The crystals and edges are from the DFT code, and a surface energy whose method isn't given above is from the DFT code.", "check_against_measurements": {"summary": "The work of adhesion was compared with published wetting, mostly read at second hand (Harding 1970, Ogino 1973, Li 1992, Gladkikh 2015, and others). Nearly all is of liquid drops, whose works were divided by 0.78, the median ratio of the liquids' measured tensions to the calculated surface energies. On 46 pairs, changes were 0.73 J/m² off, against 0.84 for predicting none, but changes of substrate alone were no better than predicting none, and Fe, Co and Ni on silica came out about 1 J/m² too low. So the least change is supported only for a change of metal. A single contact angle, fitted to all pairs, does better, at 0.60. Pairs that reacted in the laboratory were left out, though some are allowed here, such as Ti on MgO. The angle was not scored, and the height and the barrier are unchecked. Three pairs that were found later, on Y₂O₃ and BaTiO₃, were missed by 0.4 to 0.6 J/m², and leave those figures nearly as they are. Only 16 of the listed crystals were compared, so the rest are unchecked, as are films of Sb, Bi and compounds.", "properties": {"work of adhesion": {"bar": "missed, with an error in a change of 0.73 J/m² where at most 0.45 was allowed, and 73% of signs right where 80% were needed", "least_change_taken_as_resolved": "0.8 J/m²"}}, "failed": {"a work of adhesion's change between two substrates": "an error in a change of 0.68 J/m², against a bar of 0.45 and 0.60 for predicting no change"}}, "warnings": ["There is no Hubbard U, and no spin unless the metal is a magnet, so electrons that pass to the oxide's cations are poorly described."], "caution": "Some of these results are doubtful; see the notes after them.", "work_of_adhesion_J_per_m2": 0.69, "work_to_part_J_per_m2": 0.69, "work_to_part_before_sides_relax_J_per_m2": null, "work_to_part_by_PET_MAD_J_per_m2": null, "given_back_as_sides_relax_J_per_m2": null, "contact_angle_degrees": 116, "metal_surface_energy_J_per_m2": 1.24, "ceramic_surface_energy_mean_of_both_faces_J_per_m2": 0.91, "first_layer_above_highest_ceramic_atom_angstrom": 2.04, "first_layer_to_nearest_ceramic_atom": {"Ag–O": {"least_angstrom": 2.22, "mean_angstrom": 2.81, "film_atoms": 16, "film_atoms_near_the_least": 7, "near_means_within_angstrom": 0.35}, "Ag–Ti": {"least_angstrom": 3.33, "mean_angstrom": 3.58, "film_atoms": 16, "film_atoms_near_the_least": 11, "near_means_within_angstrom": 0.35}}, "in_the_top_angstrom_of_a_cell_of_the_bare_face": "1 O", "area_angstrom2": 114.8, "film_principal_strains": [0.0563, -0.0555], "angle_as_laid_between_film_shortest_in_plane_bond_and_face_shortest_repeat_degrees": 23.7, "k_mesh": [3, 3, 1], "electron_barrier_with_HSE06_edges_eV": null, "ceramic_HSE06_gap_on_its_mesh_eV": 3.39, "barrier_range_over_the_middle_atoms_eV": null, "barrier_definition": "The bulk's HSE06 conduction edge, lined up on the electrostatic potential at the slab's middle atoms, less the slab's r²SCAN+rVV10 Fermi level. The range is the span of those atoms' line-ups. That span is between single sites of a thin, relaxed slab, and isn't the mean's error. In 173 test designs the innermost atoms alone moved the mean by at most about 0.25 eV.", "bulk_HSE06_and_r2SCAN_edges_seconds_on_16_CPUs": 7, "structure_relaxed_by_PET_MAD": {"cell_angstrom": [[-6.482, 8.855, 0.0], [-6.482, -8.855, 0.0], [0.0, 0.0, 29.162]], "elements": ["O", "O", "O", "O", "O", "O", "Ti", "Ti", "Ti", "Ti", "Ti", "Ti", "Ti", "Ti", "Ti", "Ti", "Ti", "Ti", "O", "O", "O", "O", "O", "O", "O", "O", "O", "O", "O", "O", "O", "O", "O", "O", "O", "O", "O", "O", "O", "O", "O", "O", "Ti", "Ti", "Ti", "Ti", "Ti", "Ti", "Ti", "Ti", "Ti", "Ti", "Ti", "Ti", "O", "O", "O", "O", "O", "O", "O", "O", "O", "O", "O", "O", "O", "O", "O", "O", "O", "O", "O", "O", "O", "O", "O", "O", "Ti", "Ti", "Ti", "Ti", "Ti", "Ti", "Ti", "Ti", "Ti", "Ti", "Ti", "Ti", "O", "O", "O", "O", "O", "O", "O", "O", "O", "O", "O", "O", "O", "O", "O", "O", "O", "O", "Ag", "Ag", "Ag", "Ag", "Ag", "Ag", "Ag", "Ag", "Ag", "Ag", "Ag", "Ag", "Ag", "Ag", "Ag", "Ag", "Ag", "Ag", "Ag", "Ag", "Ag", "Ag", "Ag", "Ag", "Ag", "Ag", "Ag", "Ag", "Ag", "Ag", "Ag", "Ag", "Ag", "Ag", "Ag", "Ag", "Ag", "Ag", "Ag", "Ag", "Ag", "Ag", "Ag", "Ag", "Ag", "Ag", "Ag", "Ag", "Ag", "Ag", "Ag", "Ag", "Ag", "Ag", "Ag", "Ag", "Ag", "Ag", "Ag", "Ag", "Ag", "Ag", "Ag", "Ag"], "positions_angstrom": [[-3.239, 2.961, 5.5], [-9.721, -2.942, 5.5], [-3.239, 0.01, 5.5], [-9.721, 0.01, 5.5], [-9.721, 2.961, 5.5], [-3.239, -2.942, 5.5], [-6.48, -5.902, 6.844], [-6.48, -2.95, 6.844], [-12.962, 0.002, 6.844], [-6.48, 0.002, 6.844], [-6.48, 2.954, 6.844], [-6.48, 5.906, 6.844], [-9.721, -4.412, 6.58], [-9.721, -1.46, 6.58], [-3.239, 1.492, 6.58], [-9.721, 1.492, 6.58], [-3.239, -4.412, 6.58], [-3.239, -1.46, 6.58], [-5.279, 4.436, 6.556], [-11.76, -1.468, 6.556], [-5.279, 1.484, 6.556], [-11.76, 1.484, 6.556], [-5.279, -4.42, 6.556], [-5.279, -1.468, 6.556], [-7.681, -4.42, 6.554], [-7.681, -1.468, 6.554], [-1.199, 1.484, 6.554], [-7.681, 1.484, 6.554], [-7.681, 4.436, 6.554], [-1.199, -1.468, 6.554], [-3.239, 2.953, 8.021], [-9.721, -2.95, 8.021], [-3.239, 0.001, 8.021], [-9.721, 0.001, 8.021], [-9.721, 2.953, 8.021], [-3.239, -2.95, 8.021], [-6.482, -5.902, 8.69], [-6.482, -2.95, 8.69], [-6.482, -8.854, 8.69], [-6.482, 0.002, 8.69], [-6.482, 2.953, 8.69], [-6.482, 5.905, 8.69], [-3.241, 2.952, 9.963], [-9.723, -2.952, 9.963], [-3.241, -0.0, 9.963], [-9.723, -0.0, 9.963], [-9.723, 2.952, 9.963], [-3.241, -2.952, 9.963], [-6.482, -4.428, 9.963], [-6.482, -1.476, 9.963], [-6.482, -7.38, 9.963], [-6.482, 1.476, 9.963], [-6.482, 4.428, 9.963], [-6.482, 7.38, 9.963], [-8.454, -4.428, 9.963], [-8.454, -1.476, 9.963], [-1.972, 1.476, 9.963], [-8.454, 1.476, 9.963], [-8.454, 4.428, 9.963], [-1.972, -1.476, 9.963], [-4.509, 4.428, 9.963], [-10.991, -1.476, 9.963], [-4.509, 1.476, 9.963], [-10.991, 1.476, 9.963], [-4.509, -4.428, 9.963], [-4.509, -1.476, 9.963], [-6.482, -5.904, 11.28], [-6.478, -2.952, 11.279], [-6.481, -8.855, 11.28], [-6.479, -0.001, 11.277], [-6.484, 2.952, 11.277], [-6.486, 5.903, 11.279], [-3.239, 2.948, 11.993], [-9.721, -2.956, 11.998], [-3.242, -0.012, 12.007], [-9.728, -0.002, 11.995], [-9.722, 2.955, 12.006], [-3.24, -2.953, 12.01], [-6.479, -5.9, 13.113], [-6.481, -2.949, 13.112], [-6.483, -8.854, 13.113], [-6.481, 0.002, 13.109], [-6.481, 2.953, 13.11], [-6.48, 5.906, 13.113], [-9.72, -4.404, 13.316], [-9.723, -1.451, 13.311], [-3.242, 1.501, 13.319], [-9.721, 1.5, 13.324], [-3.239, -4.401, 13.325], [-3.24, -1.452, 13.328], [-5.258, 4.429, 13.399], [-11.743, -1.477, 13.406], [-5.262, 1.478, 13.404], [-11.743, 1.478, 13.422], [-5.257, -4.431, 13.407], [-5.261, -1.48, 13.424], [-7.7, -4.428, 13.417], [-7.704, -1.478, 13.4], [-1.223, 1.472, 13.414], [-7.701, 1.472, 13.405], [-7.7, 4.43, 13.426], [-1.223, -1.472, 13.414], [-3.241, 2.955, 14.506], [-9.726, -2.951, 14.544], [-3.254, 0.012, 14.548], [-9.718, -0.001, 14.511], [-9.718, 2.946, 14.542], [-3.236, -2.954, 14.549], [-11.238, -3.308, 16.528], [-12.844, -1.097, 16.572], [-14.0, -3.846, 16.545], [-15.244, -6.555, 16.599], [-10.032, -0.475, 16.676], [-14.442, 1.115, 16.537], [-15.66, -1.663, 16.606], [-16.949, -4.392, 16.58], [-11.701, 1.694, 16.538], [-16.083, 3.318, 16.694], [-17.353, 0.518, 16.57], [-18.592, -2.196, 16.566], [-13.265, 3.924, 16.569], [-12.439, -6.084, 16.608], [-20.141, 0.055, 16.593], [-14.876, 6.142, 16.538], [-10.04, -2.194, 18.916], [-11.649, 0.028, 18.947], [-12.856, -2.764, 18.928], [-14.071, -5.529, 18.951], [-15.282, -8.263, 18.954], [-13.296, 2.226, 18.922], [-14.487, -0.551, 18.928], [-15.69, -3.324, 18.923], [-16.928, -6.076, 18.913], [-14.884, 4.465, 18.944], [-16.11, 1.648, 18.938], [-17.316, -1.116, 18.936], [-18.526, -3.857, 18.945], [-17.702, 3.896, 18.952], [-18.916, 1.106, 18.948], [-20.182, -1.657, 18.925], [-8.821, -1.1, 21.309], [-10.442, 1.114, 21.309], [-11.657, -1.653, 21.309], [-12.872, -4.421, 21.309], [-14.088, -7.188, 21.309], [-12.062, 3.328, 21.309], [-13.277, 0.561, 21.309], [-14.493, -2.207, 21.309], [-15.708, -4.974, 21.309], [-13.682, 5.542, 21.309], [-14.898, 2.774, 21.309], [-16.113, 0.007, 21.309], [-17.328, -2.76, 21.309], [-16.518, 4.988, 21.309], [-17.734, 2.221, 21.309], [-18.949, -0.546, 21.309], [-11.522, -3.314, 23.662], [-13.142, -1.1, 23.662], [-14.358, -3.867, 23.662], [-15.573, -6.634, 23.662], [-10.306, -0.546, 23.662], [-14.763, 1.114, 23.662], [-15.978, -1.653, 23.662], [-17.193, -4.421, 23.662], [-11.927, 1.668, 23.662], [-16.383, 3.328, 23.662], [-17.598, 0.561, 23.662], [-18.814, -2.207, 23.662], [-13.547, 3.881, 23.662], [-12.737, -6.081, 23.662], [-20.434, 0.007, 23.662], [-15.168, 6.095, 23.662]]}, "structure_relaxed_by_DFT": {"cell_angstrom": [[-6.482, 8.855, 0.0], [-6.482, -8.855, 0.0], [0.0, 0.0, 42.18]], "elements": ["O", "O", "O", "O", "O", "O", "Ti", "Ti", "Ti", "Ti", "Ti", "Ti", "Ti", "Ti", "Ti", "Ti", "Ti", "Ti", "O", "O", "O", "O", "O", "O", "O", "O", "O", "O", "O", "O", "O", "O", "O", "O", "O", "O", "O", "O", "O", "O", "O", "O", "Ti", "Ti", "Ti", "Ti", "Ti", "Ti", "Ti", "Ti", "Ti", "Ti", "Ti", "Ti", "O", "O", "O", "O", "O", "O", "O", "O", "O", "O", "O", "O", "O", "O", "O", "O", "O", "O", "O", "O", "O", "O", "O", "O", "Ti", "Ti", "Ti", "Ti", "Ti", "Ti", "Ti", "Ti", "Ti", "Ti", "Ti", "Ti", "O", "O", "O", "O", "O", "O", "O", "O", "O", "O", "O", "O", "O", "O", "O", "O", "O", "O", "O", "O", "O", "O", "O", "O", "Ti", "Ti", "Ti", "Ti", "Ti", "Ti", "Ti", "Ti", "Ti", "Ti", "Ti", "Ti", "O", "O", "O", "O", "O", "O", "O", "O", "O", "O", "O", "O", "O", "O", "O", "O", "O", "O", "O", "O", "O", "O", "O", "O", "Ti", "Ti", "Ti", "Ti", "Ti", "Ti", "Ti", "Ti", "Ti", "Ti", "Ti", "Ti", "O", "O", "O", "O", "O", "O", "O", "O", "O", "O", "O", "O", "O", "O", "O", "O", "O", "O", "O", "O", "O", "O", "O", "O", "Ti", "Ti", "Ti", "Ti", "Ti", "Ti", "Ti", "Ti", "Ti", "Ti", "Ti", "Ti", "O", "O", "O", "O", "O", "O", "O", "O", "O", "O", "O", "O", "O", "O", "O", "O", "O", "O", "O", "O", "O", "O", "O", "O", "Ti", "Ti", "Ti", "Ti", "Ti", "Ti", "Ti", "Ti", "Ti", "Ti", "Ti", "Ti", "O", "O", "O", "O", "O", "O", "O", "O", "O", "O", "O", "O", "O", "O", "O", "O", "O", "O", "Ag", "Ag", "Ag", "Ag", "Ag", "Ag", "Ag", "Ag", "Ag", "Ag", "Ag", "Ag", "Ag", "Ag", "Ag", "Ag", "Ag", "Ag", "Ag", "Ag", "Ag", "Ag", "Ag", "Ag", "Ag", "Ag", "Ag", "Ag", "Ag", "Ag", "Ag", "Ag", "Ag", "Ag", "Ag", "Ag", "Ag", "Ag", "Ag", "Ag", "Ag", "Ag", "Ag", "Ag", "Ag", "Ag", "Ag", "Ag", "Ag", "Ag", "Ag", "Ag", "Ag", "Ag", "Ag", "Ag", "Ag", "Ag", "Ag", "Ag", "Ag", "Ag", "Ag", "Ag"], "positions_angstrom": [[-9.76, -5.899, 5.501], [-9.76, -2.947, 5.501], [-3.279, 0.004, 5.501], [-9.76, 0.004, 5.501], [-9.76, 2.956, 5.501], [-9.76, 5.908, 5.501], [-6.52, -5.899, 6.992], [-6.52, -2.947, 6.992], [-0.038, 0.005, 6.992], [-6.52, 0.005, 6.992], [-6.519, 2.957, 6.992], [-6.52, 5.908, 6.992], [-9.76, -4.424, 6.563], [-9.76, -1.472, 6.563], [-3.278, 1.48, 6.563], [-9.76, 1.48, 6.563], [-9.76, 4.432, 6.563], [-9.76, 7.383, 6.563], [-11.781, -4.423, 6.655], [-11.781, -1.471, 6.655], [-5.299, 1.481, 6.655], [-11.781, 1.481, 6.656], [-11.781, 4.432, 6.656], [-11.781, 7.384, 6.655], [-7.74, -4.423, 6.655], [-7.74, -1.471, 6.655], [-1.258, 1.481, 6.655], [-7.74, 1.481, 6.655], [-7.739, 4.433, 6.655], [-7.74, 7.384, 6.655], [-9.76, -5.898, 8.05], [-9.76, -2.947, 8.05], [-3.279, 0.005, 8.05], [-9.76, 0.005, 8.05], [-9.76, 2.957, 8.05], [-9.76, 5.909, 8.05], [-6.52, -5.896, 21.812], [-6.52, -2.945, 21.81], [-0.039, 0.008, 21.812], [-6.52, 0.008, 21.81], [-6.521, 2.96, 21.81], [-6.522, 5.912, 21.811], [-9.761, -5.896, 23.105], [-9.761, -2.944, 23.103], [-3.28, 0.006, 23.108], [-9.763, 0.008, 23.109], [-9.761, 2.961, 23.113], [-9.761, 5.911, 23.112], [-6.521, -4.42, 22.982], [-6.521, -1.469, 22.98], [-0.039, 1.484, 22.982], [-6.521, 1.484, 22.98], [-6.519, 4.436, 22.98], [-6.52, 7.387, 22.982], [-8.473, -4.419, 23.091], [-8.474, -1.468, 23.092], [-1.992, 1.482, 23.093], [-8.474, 1.484, 23.096], [-8.475, 4.437, 23.095], [-8.474, 7.387, 23.096], [-11.049, -4.419, 23.092], [-11.049, -1.469, 23.092], [-4.567, 1.483, 23.094], [-11.049, 1.486, 23.093], [-11.048, 4.436, 23.096], [-11.049, 7.386, 23.094], [-6.522, -5.897, 24.377], [-6.519, -2.944, 24.374], [-0.036, 0.01, 24.377], [-6.518, 0.006, 24.372], [-6.524, 2.962, 24.373], [-6.523, 5.912, 24.375], [-9.757, -5.895, 25.05], [-9.761, -2.942, 25.058], [-3.282, 0.001, 25.062], [-9.769, 0.009, 25.055], [-9.76, 2.966, 25.064], [-9.761, 5.912, 25.069], [-6.52, -5.896, 26.171], [-6.52, -2.945, 26.169], [-0.04, 0.009, 26.171], [-6.521, 0.008, 26.166], [-6.522, 2.961, 26.167], [-6.521, 5.914, 26.17], [-9.761, -4.416, 26.406], [-9.762, -1.469, 26.409], [-3.283, 1.486, 26.404], [-9.759, 1.486, 26.412], [-9.76, 4.442, 26.422], [-9.763, 7.391, 26.423], [-11.773, -4.416, 26.476], [-11.777, -1.469, 26.495], [-5.295, 1.488, 26.48], [-11.776, 1.487, 26.507], [-11.77, 4.434, 26.485], [-11.776, 7.385, 26.504], [-7.745, -4.419, 26.495], [-7.751, -1.47, 26.477], [-1.267, 1.481, 26.495], [-7.749, 1.482, 26.48], [-7.747, 4.44, 26.509], [-7.752, 7.393, 26.489], [-9.764, -5.894, 27.562], [-9.763, -2.946, 27.604], [-3.289, 0.02, 27.599], [-9.757, 0.006, 27.57], [-9.754, 2.955, 27.599], [-9.762, 5.914, 27.605], [-3.279, -5.896, 18.568], [-3.279, -2.945, 18.569], [3.202, 0.007, 18.567], [-3.279, 0.006, 18.568], [-3.279, 2.958, 18.567], [-3.279, 5.91, 18.567], [-6.52, -5.898, 19.765], [-6.52, -2.946, 19.764], [-0.039, 0.006, 19.765], [-6.52, 0.006, 19.764], [-6.52, 2.958, 19.764], [-6.52, 5.909, 19.764], [-3.28, -4.437, 19.825], [-3.28, -1.486, 19.823], [3.202, 1.468, 19.823], [-3.28, 1.466, 19.821], [-3.28, 4.418, 19.82], [-3.28, 7.372, 19.82], [-5.262, -4.421, 19.838], [-5.262, -1.469, 19.838], [1.22, 1.483, 19.838], [-5.262, 1.483, 19.838], [-5.262, 4.435, 19.838], [-5.262, 7.386, 19.838], [-7.779, -4.421, 19.837], [-7.779, -1.469, 19.838], [-1.297, 1.483, 19.838], [-7.779, 1.483, 19.838], [-7.779, 4.435, 19.838], [-7.779, 7.387, 19.838], [-3.279, -5.895, 21.121], [-3.279, -2.944, 21.122], [3.202, 0.008, 21.118], [-3.28, 0.008, 21.12], [-3.279, 2.96, 21.118], [-3.279, 5.912, 21.119], [-0.038, -5.897, 15.308], [-0.038, -2.945, 15.308], [6.444, 0.006, 15.308], [-0.038, 0.007, 15.308], [-0.038, 2.958, 15.308], [-0.038, 5.91, 15.308], [-3.28, -5.897, 16.516], [-3.279, -2.946, 16.516], [3.202, 0.006, 16.515], [-3.279, 0.006, 16.515], [-3.28, 2.958, 16.514], [-3.279, 5.91, 16.514], [-0.038, -4.421, 16.58], [-0.038, -1.47, 16.58], [6.443, 1.482, 16.579], [-0.039, 1.482, 16.58], [-0.039, 4.434, 16.58], [-0.039, 7.386, 16.579], [-2.002, -4.421, 16.581], [-2.002, -1.469, 16.581], [4.48, 1.483, 16.581], [-2.002, 1.483, 16.58], [-2.002, 4.435, 16.58], [-2.002, 7.387, 16.58], [-4.556, -4.421, 16.581], [-4.556, -1.469, 16.581], [1.925, 1.483, 16.581], [-4.556, 1.483, 16.58], [-4.556, 4.435, 16.58], [-4.556, 7.387, 16.58], [-0.038, -5.897, 17.85], [-0.038, -2.945, 17.85], [6.443, 0.007, 17.85], [-0.038, 0.007, 17.851], [-0.038, 2.958, 17.851], [-0.038, 5.91, 17.85], [3.203, -5.899, 12.048], [3.203, -2.947, 12.048], [9.685, 0.005, 12.049], [3.203, 0.005, 12.049], [3.203, 2.957, 12.049], [3.203, 5.908, 12.049], [-0.038, -5.899, 13.392], [-0.038, -2.947, 13.392], [6.444, 0.005, 13.392], [-0.038, 0.005, 13.392], [-0.038, 2.957, 13.392], [-0.038, 5.908, 13.392], [3.203, -4.428, 13.244], [3.203, -1.476, 13.244], [9.684, 1.475, 13.244], [3.203, 1.476, 13.245], [3.203, 4.427, 13.246], [3.203, 7.378, 13.245], [1.221, -4.422, 13.32], [1.221, -1.47, 13.32], [7.703, 1.481, 13.32], [1.221, 1.481, 13.32], [1.221, 4.433, 13.32], [1.221, 7.385, 13.32], [-1.297, -4.422, 13.32], [-1.297, -1.47, 13.32], [5.184, 1.481, 13.32], [-1.297, 1.481, 13.32], [-1.297, 4.433, 13.32], [-1.297, 7.385, 13.32], [3.203, -5.896, 14.602], [3.203, -2.944, 14.602], [9.684, 0.007, 14.602], [3.203, 0.007, 14.602], [3.203, 2.959, 14.603], [3.203, 5.911, 14.603], [6.444, -5.899, 8.786], [6.444, -2.947, 8.786], [12.926, 0.005, 8.786], [6.444, 0.005, 8.785], [6.444, 2.957, 8.786], [6.444, 5.909, 8.786], [3.202, -5.899, 9.878], [3.202, -2.947, 9.878], [9.684, 0.005, 9.878], [3.202, 0.005, 9.878], [3.202, 2.957, 9.879], [3.202, 5.909, 9.879], [6.442, -4.423, 10.173], [6.442, -1.471, 10.173], [12.924, 1.481, 10.173], [6.442, 1.481, 10.173], [6.442, 4.433, 10.173], [6.442, 7.385, 10.173], [4.49, -4.423, 10.041], [4.49, -1.471, 10.041], [10.972, 1.481, 10.041], [4.49, 1.481, 10.042], [4.49, 4.433, 10.041], [4.49, 7.385, 10.041], [1.916, -4.423, 10.041], [1.916, -1.471, 10.041], [8.398, 1.481, 10.041], [1.916, 1.481, 10.041], [1.916, 4.433, 10.041], [1.916, 7.385, 10.041], [6.444, -5.898, 11.345], [6.444, -2.947, 11.345], [12.926, 0.005, 11.345], [6.444, 0.005, 11.345], [6.444, 2.957, 11.345], [6.444, 5.909, 11.345], [-11.243, -3.332, 29.601], [-12.843, -1.118, 29.622], [-14.008, -3.882, 29.616], [-15.243, -6.568, 29.66], [-10.037, -0.485, 29.741], [-14.446, 1.092, 29.609], [-15.647, -1.693, 29.686], [-16.96, -4.41, 29.672], [-11.704, 1.683, 29.605], [-16.079, 3.299, 29.752], [-17.348, 0.49, 29.645], [-18.58, -2.204, 29.617], [-13.274, 3.913, 29.626], [-12.434, -6.113, 29.652], [-20.148, 0.036, 29.645], [-14.873, 6.138, 29.604], [-10.045, -2.199, 31.964], [-11.66, 0.026, 31.986], [-12.86, -2.763, 31.965], [-14.075, -5.537, 31.989], [-15.289, -8.27, 31.997], [-13.298, 2.23, 31.964], [-14.492, -0.556, 31.977], [-15.695, -3.339, 31.979], [-16.932, -6.086, 31.964], [-14.897, 4.46, 31.985], [-16.117, 1.64, 31.983], [-17.321, -1.128, 31.978], [-18.538, -3.859, 31.983], [-17.716, 3.887, 31.986], [-18.923, 1.101, 31.984], [-20.183, -1.656, 31.968], [-8.817, -1.094, 34.322], [-10.437, 1.12, 34.322], [-11.653, -1.647, 34.322], [-12.868, -4.414, 34.322], [-14.083, -7.182, 34.322], [-12.058, 3.334, 34.322], [-13.273, 0.567, 34.322], [-14.488, -2.2, 34.322], [-15.704, -4.968, 34.322], [-13.678, 5.548, 34.322], [-14.894, 2.781, 34.322], [-16.109, 0.013, 34.322], [-17.324, -2.754, 34.322], [-16.514, 4.995, 34.322], [-17.729, 2.227, 34.322], [-18.945, -0.54, 34.322], [-11.518, -3.308, 36.675], [-13.138, -1.094, 36.675], [-14.353, -3.861, 36.675], [-15.569, -6.628, 36.675], [-10.302, -0.54, 36.675], [-14.758, 1.12, 36.675], [-15.974, -1.647, 36.675], [-17.189, -4.414, 36.675], [-11.923, 1.674, 36.675], [-16.379, 3.334, 36.675], [-17.594, 0.567, 36.675], [-18.81, -2.2, 36.675], [-13.543, 3.888, 36.675], [-12.733, -6.075, 36.675], [-20.43, 0.013, 36.675], [-15.164, 6.102, 36.675]]}, "notes_on_the_results": {"warnings": ["The energies of rutile's (110) slabs swing between odd and even numbers of layers. The work to part is 0.66 J/m² on six layers and 0.73 on seven, and thicker slabs weren't tried under this film."], "why_null": "work_to_part_before_sides_relax_J_per_m2, work_to_part_by_PET_MAD_J_per_m2 and given_back_as_sides_relax_J_per_m2 weren't calculated for the slabs that give the work to part. Values of electron_barrier_with_HSE06_edges_eV and barrier_range_over_the_middle_atoms_eV that aren't known to be sound are left out."}, "run_times": ["search of a film's placings with PET-MAD (172 atoms): 71 s on 16 vCPUs (AMD EPYC).", "r²SCAN+rVV10 relaxation of a slab, 5 runs (64 to 172 atoms): 47 to 511 s each on 16 vCPUs (AMD EPYC).", "r²SCAN+rVV10 relaxation of a joined cell (280 atoms): 1,136 s on 32 vCPUs (AMD EPYC).", "r²SCAN+rVV10 relaxation of a bare slab, 4 runs (216 to 252 atoms): 141 to 504 s each on 32 vCPUs (AMD EPYC, Intel Xeon).", "r²SCAN+rVV10 relaxation of a bare film in the DFT code, 4 runs (64 atoms): 81 to 457 s each on 16 vCPUs (AMD EPYC, Intel Xeon).", "r²SCAN+rVV10 relaxation of a joined cell (316 atoms): 1,159 s on 60 vCPUs (AMD EPYC)."]}